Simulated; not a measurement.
{"formula": "V3Ru5", "space_group": "Cmmm", "property": "Bader charges", "method": {"name": "r²SCAN, with Bader's analysis of the density", "program": "our DFT code", "known_error": "In our tests on over 100 crystals, our DFT code's and VASP's mean charges of an element differed by 0.01 e in the median, and by about 0.3 e at most, in perchlorates, where our DFT code's match a calculation with all the electrons."}, "notes": ["Sites are numbered by element in the order of the structure's list, and are given only where an element's atoms differ by 0.05 e or more.", "A Bader charge is not an oxidation state: in a salt it's usually smaller, and in an alloy it also counts how the atoms share the space.", "Our own script averages the atoms' charges, and gives any maximum of the density on a bond between two like atoms of a non-metal or metalloid to those atoms.", "Electrons between the atoms, as in an electride, count as an atom's unless the density has a maximum there."], "structure": {"cell": {"a": 6.759, "b": 8.02, "c": 3.974}, "sites": [["V", "2a", 0, 0, 0], ["V", "4j", 0, 0.2861, 0.5], ["Ru", "2b", 0.5, 0, 0], ["Ru", "4e", 0.25, 0.25, 0], ["Ru", "4h", 0.216, 0, 0.5]], "relaxed_in": "r²SCAN", "starting_structure": "a calculated one from the Open Quantum Materials Database"}, "values": {"mean_charges_e": {"V": 1.16, "Ru": -0.69}, "charges_of_unlike_sites_e": {"Ru1": -0.42, "Ru2": -0.72, "Ru3": -0.81}, "mean_basin_volumes_Å3": {"V": 9.1, "Ru": 16.1}}, "ground_state": {"method": "r²SCAN", "program": "our DFT code", "energy_above_hull_meV_per_atom": 71, "magnetic_order": "none"}, "notes_on_the_results": {"notes": ["The remaining notes are on the crystal's structure and ground state.", "The crystal lies 71 meV per atom above another structure of this formula, one built by analogy with a form of Ru₅Si₃, in space group Pbam."]}, "run_times": {"this_property": ["Our DFT code, r²SCAN single point with Bader charges (8 atoms, 768 k-points): 35 s on 4 vCPUs (AMD EPYC)."]}}